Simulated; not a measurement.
{"material": "4 layers of WSe₂, stacked as AbA CaC AbA BaB", "series": ["4 layers of WSe₂: the stacking changes"], "method": "Plane-wave PAW DFT in VASP, with static nuclei and a dipole correction, for a free-standing stack. It's relaxed in r²SCAN+rVV10 at 380 eV and 12×12 k-points, and again in each of rev-vdW-DF2, optB86b-vdW and LDA, on that method's own lattice. The lattice is the lone layer's. HSE06-D3(BJ) gives single points on the r²SCAN+rVV10 structures, at 350 eV and 6×6 k-points. Levels are generalised Kohn–Sham ones, on the mesh and the lines of symmetry, or for HSE06 on its mesh and at the main method's edges and valleys. Spin–orbit coupling is left out unless it's named, and starts with spin were tried in r²SCAN+rVV10. Each layer's type of structure is assumed, and it may never have been made in that form. The stacking is chosen, and keeps its threefold symmetry. It needn't be the lowest. The FFT grids are set by hand, so that compared runs share them, and VASP warns wherever one is under its accurate size.", "definitions": "A stacking's letters are its planes' sites from the bottom, with capitals for the anions and a space between layers. Two layers are parallel if the sites run the same way from the first plane of each to its second. The binding energy is against the layers alone on the same lattice, per area of one interface, and a spacing is between the facing planes of atoms. The potential's step is the electrostatic potential in the vacuum above less that below, and so is positive where the dipole points up. An electron's vacuum level is that much higher below than above. The polarisation is the dipole per area, which is ε₀ times the step. The moved electrons are those that cross the middle of a gap as the layers are put together.", "known_errors": ["Against measurements, r²SCAN+rVV10's mean absolute error, as a share of their mean, is 16% for the steps of BN's and four dichalcogenides' parallel stacks of 2 to 6 layers (chiefly Wang et al., arXiv:2108.07659, and Cao et al., arXiv:2407.20303; 14 values, mostly too low; 18% in changes between like cases, with 13 of 16 the right way; mark met); 0.3% for hexagonal layers' lattice constants, against their bulk crystals' (11 values, mostly too high; 2.2% in changes between like cases, with 53 of 53 the right way; mark met); 1.6% for the distances between layers' middles, against their bulk crystals' (13 values, mostly too high; 3.4% in changes between like cases, with 67 of 67 the right way; mark met). The marks are our own, and were set beforehand.", "r²SCAN+rVV10's steps are 10% off measured ones in bilayers and 20% in thicker stacks, for BN and dichalcogenides. It puts MoS₂'s above those of WS₂, MoSe₂ and WSe₂, where the one study of all four puts it lowest.", "The LDA has no long-range dispersion. Its binding energies in an early sample of bilayers differ from r²SCAN+rVV10's by 34% (144 cases, mostly below, and 50% at worst).", "Band edges and gaps weren't checked against measurements. These methods' gaps, HSE06's included, are usually under a free layer's quasiparticle gap."], "layers": [{"layer": "WSe₂", "structure": "trigonal prismatic (H)", "r²SCAN+rVV10": {"own_lattice_constant_A": 3.303, "strain_percent": 0.0, "size_of_its_own_step_V": 0.0}}], "each_layer_against_the_one_below": ["parallel", "parallel", "antiparallel"], "lattice_constant_A": {"r²SCAN+rVV10": 3.303, "rev-vdW-DF2": 3.299, "optB86b-vdW": 3.297, "LDA": 3.252}, "binding_energy_meV_per_A2": {"r²SCAN+rVV10": 22.03, "LDA": 12.78}, "spacings_from_the_bottom_A": {"r²SCAN+rVV10": [3.278, 3.273, 3.263], "rev-vdW-DF2": [3.185, 3.185, 3.175], "optB86b-vdW": [3.2, 3.2, 3.189], "LDA": [3.083, 3.09, 3.064]}, "potential's_step_mV": {"r²SCAN+rVV10": -0.4, "rev-vdW-DF2": -0.1, "optB86b-vdW": -0.1, "LDA": 0.9, "HSE06-D3(BJ)": -0.6}, "methods_agree_on_its_sign": "too small to tell", "polarisation_pC_per_m": {"r²SCAN+rVV10": -0.004, "rev-vdW-DF2": -0.001, "optB86b-vdW": -0.001, "LDA": 0.008, "HSE06-D3(BJ)": -0.005}, "rise_of_the_mean_potential_at_the_atoms_from_each_layer_to_the_next_mV": {"r²SCAN+rVV10": [53.6, -47.1, -7.9], "rev-vdW-DF2": [60.8, -51.4, -10.7], "rev-vdW-DF2 with spin–orbit coupling": [59.8, -50.8, -10.6], "optB86b-vdW": [57.1, -48.6, -9.7], "LDA": [75.8, -62.1, -14.4], "HSE06": [51.2, -44.4, -8.1]}, "electrons_moved_up_across_each_gap_1e12_per_cm2": {"r²SCAN+rVV10": [-1.51, 1.46, 0.08]}, "gap_eV": {"r²SCAN+rVV10": 1.283, "rev-vdW-DF2": 1.091, "rev-vdW-DF2 with spin–orbit coupling": 0.948, "optB86b-vdW": 1.117, "LDA": 1.01, "HSE06": 1.678}, "valence_and_conduction_edges_against_the_vacuum_above_eV": {"r²SCAN+rVV10": [-5.103, -3.82], "rev-vdW-DF2": [-5.123, -4.033], "rev-vdW-DF2 with spin–orbit coupling": [-5.069, -4.121], "optB86b-vdW": [-5.087, -3.97], "LDA": [-5.106, -4.096], "HSE06": [-5.278, -3.6]}, "their_places": {"r²SCAN+rVV10": ["Γ, with 8%, 34%, 44% and 13% on the layers from the bottom", "0.53 of the way from Γ to K, with 13%, 39%, 33% and 15% on the layers from the bottom"], "rev-vdW-DF2 with spin–orbit coupling": ["Γ, with 8%, 34%, 45% and 13% on the layers from the bottom", "0.56 of the way from Γ to K, with 17%, 47%, 30% and 6% on the layers from the bottom"], "HSE06": ["Γ, with 9%, 35%, 44% and 13% on the layers from the bottom", "0.53 of the way from Γ to K, with 13%, 38%, 34% and 15% on the layers from the bottom"]}, "r²SCAN+rVV10_structure": {"cell_A": [[2.8606, -1.6516, 0.0], [2.8606, 1.6516, 0.0], [0.0, 0.0, 37.0]], "fractional_positions": {"Se": "0.0000 0.0000 0.1870; 0.0000 0.0000 0.2771; 0.6667 0.6667 0.3657; 0.6667 0.6667 0.4559; 0.0000 0.0000 0.5443; 0.0000 0.0000 0.6345; 0.3333 0.3333 0.7227; 0.3333 0.3333 0.8128", "W": "0.3333 0.3333 0.2321; 0.0000 0.0000 0.4108; 0.3333 0.3333 0.5894; 0.0000 0.0000 0.7678"}}, "run_times": ["r²SCAN+rVV10 relaxation in VASP, 3 runs (3 atoms): 64 to 145 s each on 8 vCPUs (AMD EPYC).", "r²SCAN+rVV10 relaxation in VASP (12 atoms): 445 s on 16 vCPUs (AMD EPYC).", "r²SCAN+rVV10 single point and bands in VASP (12 atoms): 309 s on 32 vCPUs (AMD EPYC).", "rev-vdW-DF2 relaxation in VASP, 3 runs (3 to 12 atoms): 63 to 252 s each on 8 vCPUs (AMD EPYC).", "rev-vdW-DF2 single point and bands in VASP (12 atoms): 138 s on 16 vCPUs (AMD EPYC).", "rev-vdW-DF2 single point and bands with spin–orbit coupling in VASP (12 atoms): 817 s on 32 vCPUs (AMD EPYC).", "optB86b-vdW relaxation in VASP, 3 runs (3 to 12 atoms): 81 to 316 s each on 8 vCPUs (AMD EPYC, Intel Xeon).", "optB86b-vdW single point and bands in VASP (12 atoms): 102 s on 16 vCPUs (Intel Xeon).", "LDA relaxation in VASP, 3 runs (3 to 12 atoms): 29 to 354 s each on 8 vCPUs (AMD EPYC).", "LDA single point and bands in VASP (12 atoms): 109 s on 16 vCPUs (AMD EPYC).", "r²SCAN+rVV10 single points with spin in VASP (12 atoms): 703 s on 16 vCPUs (AMD EPYC).", "r²SCAN+rVV10 single points of the layers, together and alone, in VASP (12 atoms): 376 s on 16 vCPUs (AMD EPYC).", "HSE06-D3(BJ) single point in VASP (12 atoms): 1,270 s on 32 vCPUs (AMD EPYC)."]}